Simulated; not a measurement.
{"formula": "ScPd4Cu", "space_group": "Cmmm", "property": "relaxed structure and formation energy", "method": {"name": "r²SCAN", "program": "dft", "known_error": "On alloys and other crystals with few anions or none in our tests, it missed measured formation enthalpies by 0.05 eV per atom and volumes by 1.5% on average. Its competing phases and elements may have used any of our builds. Put on one zero, their energies agreed within 0.13 meV per atom in nine of ten, but about one magnetic run in fifty ended in another state."}, "notes": ["A learned potential took the relaxation's first steps, and DFT finished it. No distortion of lower symmetry was looked for, except any that an order of spins or orbitals brings, so the crystal may be unstable against one.", "The hull is built from a list of measured and predicted phases of these elements, in the same method. Most of those were relaxed by a learned potential and then loosely by DFT, which in a few left the potential's cell as it was.", "In our tests the cohesive energies of 22 transition metals missed by 0.4 eV per atom on average, and a compound carries its elements' errors in proportion.", "The states at the Fermi level are averaged over about 0.1 eV.", "A label such as Pd1 counts that element's sites, in the structure's order.", "The formation energy is relative to hcp Sc (ferromagnetic in r²SCAN, unlike the real metal; the moments lower that metal by about 40 meV per Sc atom), fcc Pd (ferromagnetic in r²SCAN, unlike the real metal; the moments lower that metal by about 10 meV per Pd atom) and fcc Cu.", "Our list of phases has no other structure of this formula, so none was compared."], "values": {"formation_energy_eV_per_atom": -0.56, "energy_above_hull_meV_per_atom": 59, "cohesive_energy_eV_per_atom": 4.61, "band_gap_eV": 0.0, "states_at_fermi_level_per_eV_per_atom": 0.31, "unenhanced_sommerfeld_coefficient_mJ_per_K2_per_mol_of_atoms": 0.73, "density_g_per_cm3": 9.88, "volume_Å3_per_atom": 14.96, "magnetic_order": "none", "dimensions_of_bonding": 3, "is_polar": false, "nearest_neighbours_Å": {"Pd–Cu": 2.68, "Sc–Pd": 2.69}, "neighbours": {"Sc": "8 Pd (4 at 2.69 and 4 at 2.70 Å) and 4 Cu at 2.83 Å [cuboctahedron]", "Pd1": "2 Cu at 2.68 Å, 2 Sc at 2.69 Å and 8 Pd (2 at 2.82, 4 at 2.83 and 2 at 2.85 Å) [cuboctahedron]", "Pd2": "2 Sc at 2.70 Å, 2 Cu at 2.71 Å and 8 Pd (2 at 2.81, 2 at 2.82 and 4 at 2.83 Å) [cuboctahedron]", "Cu": "8 Pd (4 at 2.68 and 4 at 2.71 Å) and 4 Sc at 2.83 Å [cuboctahedron]"}, "shortest_distances_of_other_pairs_Å": {"Sc–Sc": 3.99, "Cu–Cu": 3.99}, "lowest_mixture_of_other_formulas": [{"formula": "ScPd3", "space_group": "Pm-3m", "share_of_atoms": 0.667, "formation_energy_eV_per_atom": -0.867, "structure_is_from": "the Materials Project"}, {"formula": "PdCu", "space_group": "Pm-3m", "share_of_atoms": 0.333, "formation_energy_eV_per_atom": -0.124, "structure_is_from": "the Materials Project"}], "energy_above_that_mixture_meV_per_atom": 59}, "structure": {"cell": {"a": 4.018, "b": 11.186, "c": 3.995}, "sites": [["Sc", "2a", 0, 0, 0], ["Pd", "4i", 0, 0.3406, 0], ["Pd", "4j", 0, 0.1622, 0.5], ["Cu", "2c", 0.5, 0, 0.5]], "relaxed_in": "r²SCAN", "before_relaxation": {"source": "a calculated one from the Alexandria database", "space_group": "Cmmm", "cell": {"a": 4.063, "b": 11.312, "c": 4.037}, "sites": [["Sc", "2a", 0, 0, 0], ["Pd", "4i", 0, 0.3405, 0], ["Pd", "4j", 0, 0.1623, 0.5], ["Cu", "2c", 0.5, 0, 0.5]]}}, "notes_on_the_results": {"notes": ["No lower state came from starting with parallel spins."]}, "run_times": {"relaxation_and_ground_state": ["The learned potential PET-MAD, first guess at the structure, which DFT may not use (6 atoms): 14 s on 4 vCPUs (AMD EPYC).", "r²SCAN single point, 5 runs (6 atoms): from 10 s (420 k-points, light settings) to 17 s (972 k-points) on 4 vCPUs (AMD EPYC), summing to 66 s.", "r²SCAN relaxation (6 atoms, 400 k-points, 5 steps): 19 s on 4 vCPUs (AMD EPYC).", "r²SCAN single point with band energies (6 atoms, 480 k-points, bands at 375 k-points): 7 s on 16 vCPUs (AMD EPYC).", "Together these used 8.5 vCPU-minutes."]}}